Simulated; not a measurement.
{"formula": "Ba2NiN2", "space_group": "I4/mmm", "property": "relaxed structure and formation energy", "method": {"name": "r²SCAN", "program": "dft", "known_error": "On compounds other than oxides and halides in our tests, it missed measured formation enthalpies by 0.06 eV per atom and volumes by 1.6% on average. Its competing phases and elements may have used any of our builds. Put on one zero, their energies agreed within 0.13 meV per atom in nine of ten, but about one magnetic run in fifty ended in another state."}, "notes": ["A learned potential took the relaxation's first steps, and DFT finished it. No distortion of lower symmetry was looked for, except any that an order of spins or orbitals brings, so the crystal may be unstable against one.", "The hull is built from a list of measured and predicted phases of these elements, in the same method. Most of those were relaxed by a learned potential and then loosely by DFT, which in a few left the potential's cell as it was.", "In our tests the cohesive energies of 22 transition metals missed by 0.4 eV per atom on average, and a compound carries its elements' errors in proportion.", "The formation energy is relative to bcc Ba, ferromagnetic fcc Ni and N₂ molecules.", "Our list of phases has no other structure of this formula, so none was compared.", "The relaxed crystal is itself among the listed phases, one from the Materials Project.", "Its gap is called direct or indirect in the zone of the magnetic cell, which is twice as large as the crystal's primitive cell and folds its bands.", "r²SCAN can choose the wrong magnetic order, or give one to a crystal that really has none."], "caution": "Some of these results are doubtful; see the notes after them.", "structure": {"cell": {"a": 4.088, "c": 12.814}, "sites": [["Ba", "4e", 0, 0, 0.3541], ["Ni", "2a", 0, 0, 0], ["N", "4e", 0, 0, 0.1356]], "relaxed_in": "r²SCAN", "before_relaxation": {"source": "a calculated one from the Alexandria database", "space_group": "I4/mmm", "cell": {"a": 4.138, "c": 12.838}, "sites": [["Ba", "4e", 0, 0, 0.355], ["Ni", "2a", 0, 0, 0], ["N", "4e", 0, 0, 0.137]]}}, "values": {"formation_energy_eV_per_atom": -0.627, "energy_above_hull_meV_per_atom": 0, "cohesive_energy_eV_per_atom": 4.29, "band_gap_eV": 1.03, "gap_is_direct": true, "least_direct_gap_eV": 1.03, "density_g_per_cm3": 5.6, "volume_Å3_per_atom": 21.42, "magnetic_order": "antiferromagnetic", "kind_of_order_is_decided_in_this_method": false, "net_moment_μB_per_formula_unit": 0.0, "dimensions_of_bonding": 3, "is_polar": false, "nearest_neighbours_Å": {"Ni–N": 1.74, "Ba–N": 2.8}, "neighbours": {"Ba": "5 N (1 at 2.80 and 4 at 2.89 Å) [BaN₅ square pyramid]", "Ni": "2 N at 1.74 Å (180° apart)", "N": "1 Ni at 1.74 Å and 5 Ba (1 at 2.80 and 4 at 2.89 Å)"}, "shortest_distances_of_other_pairs_Å": {"Ba–Ni": 3.44, "Ba–Ba": 3.74}, "lowest_mixture_of_other_formulas": [{"formula": "BaNiN", "space_group": "Pnma", "share_of_atoms": 0.6, "formation_energy_eV_per_atom": -0.586, "structure_is_from": "the Materials Project"}, {"formula": "Ba12N7", "space_group": "P2/m", "share_of_atoms": 0.224, "formation_energy_eV_per_atom": -0.624, "structure_is_from": "our own calculations"}, {"formula": "BaN2", "space_group": "C2/c", "share_of_atoms": 0.176, "formation_energy_eV_per_atom": -0.68, "structure_is_from": "the Materials Project"}], "energy_above_that_mixture_meV_per_atom": -16}, "notes_on_the_results": {"notes": ["Through its 5 N, Ba shares edges with 8 Ba, and corners with 4 Ba (Ba–N–Ba 175°). That count leaves out Ni.", "The magnetic order is undecided, since the states that were compared may fill their orbitals differently.", "Without a U, the gap in r²SCAN of a compound with moments on an open d shell can be several times too narrow."]}, "run_times": {"relaxation_and_ground_state": ["The learned potential PET-OMat, first guess at the structure, which DFT may not use (5 atoms): 11 s on 4 vCPUs (AMD EPYC).", "r²SCAN single point, 10 runs: from 4 s (5 atoms, 128 k-points, spin-polarised, light settings) to 15 s (5 atoms, 512 k-points, spin-polarised) on 4 vCPUs, summing to 86 s.", "r²SCAN single point (10 atoms, 200 k-points, spin-polarised): 10 s on 16 vCPUs (AMD EPYC).", "r²SCAN relaxation (5 atoms, 200 k-points, spin-polarised, 4 steps): 14 s on 4 vCPUs (Intel Xeon).", "r²SCAN relaxation (10 atoms, 60 k-points, spin-polarised, 5 steps): 9 s on 16 vCPUs (AMD EPYC).", "r²SCAN single point with band energies, 2 runs (10 atoms, 200 k-points, spin-polarised): 11 s (bands at 29 k-points) and 16 s (bands at 88 k-points) on 16 vCPUs (AMD EPYC).", "Together these used 20 vCPU-minutes."]}}